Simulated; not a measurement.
{"formula": "CaPd3P", "space_group": "Aea2", "property": "Bader charges", "method": {"name": "r²SCAN, with Bader's analysis of the density", "program": "our DFT code", "known_error": "In our tests on over 100 crystals, our DFT code's and VASP's mean charges of an element differed by 0.01 e in the median, and by about 0.3 e at most, in perchlorates, where our DFT code's match a calculation with all the electrons."}, "notes": ["A Bader charge is not an oxidation state: in a salt it's usually smaller, and in an alloy it also counts how the atoms share the space.", "Our own script averages the atoms' charges, and gives any maximum of the density on a bond between two like atoms of a non-metal or metalloid to those atoms.", "Electrons between the atoms, as in an electride, count as an atom's unless the density has a maximum there."], "structure": {"cell": {"a": 8.895, "b": 9.136, "c": 8.773}, "sites": [["Ca", "4a", 0, 0, 0], ["Ca", "4a", 0, 0, 0.449], ["Pd", "8b", 0.0434, 0.219, 0.7096], ["Pd", "8b", 0.2161, 0.2524, 0.9809], ["Pd", "8b", 0.2221, 0.4497, 0.2298], ["P", "8b", 0.1946, 0.1865, 0.2399]], "relaxed_in": "r²SCAN", "starting_structure": "a calculated one from the Open Quantum Materials Database"}, "values": {"mean_charges_e": {"Ca": 1.46, "Pd": -0.4, "P": -0.27}, "mean_basin_volumes_Å3": {"Ca": 13.3, "Pd": 20.3, "P": 14.9}}, "ground_state": {"method": "r²SCAN", "program": "our DFT code", "energy_above_hull_meV_per_atom": 0, "magnetic_order": "none"}, "run_times": {"this_property": ["Our DFT code, r²SCAN single point with Bader charges (20 atoms, 256 k-points): 48 s on 16 vCPUs (Intel Xeon)."]}}